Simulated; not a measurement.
{"film": "amorphous In–Ga–Zn oxide (In:Ga:Zn = 2:1:3)", "defect": "an oxygen vacancy", "method": "Plane-wave PAW DFT in VASP 6.6.1, with the potentials In_d, Ga_d_GW, Zn, O and H, at 450 eV, in a periodic amorphous cell of about 72 metal atoms, made self-consistent at the one k-point (¼, ¼, ¼). Each run begins with a rough one in PBEsol, which in a charged cell gives a BRMIX warning, as it starts from neutral atoms. Every run is a single point at a structure that r²SCAN relaxed in our DFT code, in a cell that a learned potential had quenched. A defect's structure is a minimum from a search about one site. It needn't be the lowest there, nor its charge the stable one. The cell has one defect for about 100 O, and a uniform background cancels any charge. Its O are matched to the perfect film's by the least movement, which also names any vacant site, and a distance from the defect is from the nearest of that site and its H. r²SCAN and LAK are meta-GGAs, and HSE06 is a screened hybrid. A shift is a core electron's binding energy, as XPS sees it, less its element's mean in the perfect cell. An initial-state shift has no hole, and is that of the depth of r²SCAN's 1s level, for the metals too. A shift with the hole comes from the cost in total energy of taking an electron from one atom's O 1s, In 3d, Ga 2p or Zn 2p shell and out of the cell, while the valence electrons relax, without spin, and the atoms and the other core electrons are held. That cost less the 1s level's depth is set against its mean over eight O, or two atoms of that metal, drawn at random from the perfect cell, and the difference is added to the initial-state shift. A defect's cell is aligned with the perfect one on the levels of the half of the atoms that lie furthest from the defect. The atoms described are any hydroxyl's O, the nearest metal to any H on metal and, where electrons are trapped, the nearby metal or pair of metals whose spheres gain most s electrons in r²SCAN. Beside an H, those must also match the metals that hold the electrons in our DFT code. If that leaves no O or no metal, the most changed one is added, which is that within 4 Å whose 1s level the defect moves most, up or down. In, Ga and Zn count as bonded to O within 2.65, 2.35 and 2.5 Å, and to H within 2.45, 2.2 and 2.25, and H to O within 1.3.", "film's_making": "The film is modelled by 7 cubic, periodic and stoichiometric cells of 162 atoms, with no surface and no hydrogen of their own. A learned potential cooled each from a melt, at 10 K/ps from 1,900 to 700 K, at no pressure. 3 more of this film's cells were dropped for beginning to crystallise. r²SCAN relaxed the cells to zero pressure, though a cube keeps a shear stress of about 1 GPa, and aged them: it put a vacancy (neutral, and +2) or a proton at each O, or a hydride beside each metal atom, relaxed, undid that and relaxed again, and kept any form that was over 0.04 eV lower with no O–O or metal–metal bond. A wider search can still find lower ones. A sputtered or ALD film isn't made so, and its structure may differ.", "known_errors": "An initial-state shift can have the wrong sign beside a defect: in our first 450 or so defects, r²SCAN's hole added 0.4 to 1.0 eV at a hydroxyl, and took 0.3 to 1.0 eV from a metal with trapped electrons, 0.2 ± 0.1 from a hydride's metal and 0.1 ± 0.2 from an O beside a vacancy. Beside a charged defect that was alone, with no free carriers, the shifts would be roughly 0.2 eV higher for each positive charge and lower for each negative one, which can be 100% of them, and that isn't added. The few drawn atoms leave the zero of the shifts with a hole unsure by about 0.04 eV, or 8% of a shift of 0.5 eV. In five defects' cells, a cutoff of 600 eV or four k-points moved r²SCAN's shifts by at most 0.01 eV, or 2% of their mean size. Between gases, such shifts were within about 5% of those of PySCF with all electrons, though each metal had only two or three gases. No larger cell was tried, and no second code has repeated a film.", "lab_check": "Against hydroxyls' measured O 1s shifts in eight crystalline hydroxides and oxyhydroxides, r²SCAN's were 14% (0.16 eV) off on average, mostly too small, which passes our bar of 25%. LAK's and HSE06's were 12% off. In amorphous InGaZnO₄, ZnGa₂O₄ and ZnAl₂O₄, seven separations of O 1s from a metal's line, less the same in that metal's own oxide, were 92% (0.23 eV) off in r²SCAN, which misses that bar, though the sources themselves scatter by 0.1 to 0.3 eV. The shifts of metal–metal bonds in GaSe and InSe had the right sign and were 33% too small, but are too few for a test. No shift at a vacancy or a hydride was checked.", "series": "XPS shifts: oxygen vacancies in amorphous In–Ga–Zn oxide (In:Ga:Zn = 2:1:3)", "cell": {"name": "cell 5, site 73", "atoms_with_no_defect": "In24 Ga12 Zn36 O90", "side_Å": 12.71, "film's_density_g/cm³": 6.06}, "charge": "0", "metals_about_the_vacant_site_in_the_perfect_film": "In3Zn", "atoms_within_4_Å_of_the_defect_or_described_below,_by_their_numbers_in_this_cell,_xyz_in_Å": "the vacant site: 0.00 0.00 0.00; Zn 70: -1.43 -0.27 1.20; In 21: 0.64 -1.70 -0.67; In 8: 1.64 0.85 0.97; In 13: -0.34 0.96 -2.10; O 116: 0.67 -0.81 -2.68; O 100: -1.48 2.38 -0.74; O 89: 0.53 2.68 0.97; O 91: 0.13 -2.72 1.19; O 85: 2.97 -0.16 -0.22; O 74: -0.78 -0.51 2.99; O 99: -2.59 -1.72 0.54; O 72: -2.68 1.30 1.27; O 109: 1.68 1.94 -2.01; O 81: -2.45 0.21 -2.16; O 148: -1.06 -2.72 -1.53; Ga 30: -1.33 2.72 1.40; O 127: 1.87 0.03 2.88; Zn 61: 0.73 -1.83 2.87; Zn 55: -2.72 -1.62 -1.48; Zn 59: 0.84 3.35 -0.92; O 107: 2.39 -2.63 -1.39; Ga 25: -1.63 -3.26 1.13; In 17: -3.51 1.57 -0.83; Zn 58: 3.49 1.16 -1.53", "about_this_form": ["In r²SCAN this form's highest filled level lies 0.3 to 0.7 eV under the conduction edge. "], "atoms": [{"line": "O 1s of atom 116", "is": "the most changed O within 4 Å", "neighbours_(and_how_many_O_each_metal_has)": "Zn at 2.00 Å (4 O), In at 2.12 Å (5 O), In at 2.20 Å (4 O), Zn at 2.27 Å (5 O)", "from_the_defect_Å": 2.88, "in_the_perfect_film": "Zn at 1.99 Å (4 O), In at 2.15 Å (6 O), In at 2.19 Å (5 O), Zn at 2.23 Å (5 O)", "moved_from_there_Å": 0.08, "initial-state_shift_in_r²SCAN_eV": -0.22, "of_which_the_change_from_the_perfect_film_eV": 0.22, "shift_with_the_hole_eV": {"r²SCAN": -0.74, "LAK": -0.76, "HSE06": -0.78}}, {"line": "In 3d of atom 8", "is": "a metal with a share of the trapped electrons", "neighbours": "O at 2.06, 2.09, 2.14 and 2.24 Å; nearest metal Zn at 3.13 Å", "from_the_defect_Å": 2.09, "in_the_perfect_film": "O at 2.05, 2.08, 2.13, 2.18 and 2.20 Å; nearest metal Zn at 3.07 Å", "moved_from_there_Å": 0.12, "s_electrons_gained_in_r²SCAN": 0.06, "initial-state_shift_in_r²SCAN_eV": 0.48, "of_which_the_change_from_the_perfect_film_eV": 0.33, "shift_with_the_hole_eV": {"r²SCAN": -0.1, "LAK": -0.1, "HSE06": -0.1}}, {"line": "In 3d of atom 21", "is": "a metal with a share of the trapped electrons", "neighbours": "O at 2.10, 2.16, 2.18 and 2.20 Å; nearest metal Zn at 3.10 Å", "from_the_defect_Å": 1.94, "in_the_perfect_film": "O at 2.08, 2.14, 2.14, 2.16 and 2.19 Å; nearest metal Zn at 3.03 Å", "moved_from_there_Å": 0.2, "s_electrons_gained_in_r²SCAN": 0.06, "initial-state_shift_in_r²SCAN_eV": 0.24, "of_which_the_change_from_the_perfect_film_eV": 0.35, "shift_with_the_hole_eV": {"r²SCAN": -0.35, "LAK": -0.36, "HSE06": -0.38}}], "other_atoms_within_4_Å": {"columns": "the atom (and its neighbours), its distance from the defect in Å, its initial-state shift in r²SCAN, and the change in that from the perfect film, in eV", "rows": ["Zn 70 (3 O, was 4 O) 1.89 0.77 0.79", "In 13 (5 O, was 6 O) 2.34 0.54 0.33", "O 100 (In2GaZn, was In2GaZn2) 2.90 0.27 0.14", "O 89 (InGaZn) 2.90 0.16 0.10", "O 91 (InGaZn) 2.98 -0.04 0.01", "O 85 (InGaZn) 2.98 0.05 -0.02", "O 74 (InZn3) 3.13 -0.07 0.09", "O 99 (GaZn3) 3.15 0.45 0.09", "O 72 (In2GaZn) 3.23 0.45 0.12", "O 109 (In2Zn2) 3.26 0.01 0.01", "O 81 (In2Zn2) 3.27 0.22 0.03", "O 148 (InZn3) 3.30 -0.06 0.01", "Ga 30 (5 O) 3.33 0.23 0.06", "O 127 (In2Zn2) 3.43 0.06 -0.01", "Zn 61 (4 O) 3.48 -0.13 0.02", "Zn 55 (4 O) 3.49 0.19 0.04", "Zn 59 (4 O, was 5 O) 3.57 -0.18 0.05", "O 107 (InGaZn) 3.81 -0.13 -0.08", "Ga 25 (4 O) 3.82 0.03 0.03", "In 17 (5 O) 3.93 0.31 0.06", "Zn 58 (4 O) 3.98 0.22 -0.04"]}, "initial-state_shifts_in_r²SCAN_of_the_cell's_89_O": {"mean_change_from_the_perfect_film_of_the_13_within_4_Å_eV": 0.05, "greatest_eV": {"here": 0.59, "at_the_same_sites_in_the_perfect_film": 0.69}, "number_over_+0.8_eV": {"here": 0, "at_the_same_sites_in_the_perfect_film": 0}}, "mean_seconds_for_one_hole_on_16_vCPUs,_with_the_last_two_starting_from_r²SCAN's_orbitals": {"the start in PBEsol": 266, "r²SCAN": 486, "LAK": 555, "HSE06": 2893}, "run_times": ["r²SCAN ground state, with core levels and field gradients, in VASP, 2 runs (161 to 162 atoms): 592 to 600 s each on 16 vCPUs (AMD EPYC).", "single points with a core hole in r²SCAN, then LAK, then HSE06, in VASP, 3 runs (161 atoms): 3,101 to 4,937 s each on 16 vCPUs (AMD EPYC, Intel Xeon).", "LAK ground state, with core levels and field gradients, in VASP (161 atoms): 752 s on 16 vCPUs (AMD EPYC).", "HSE06 ground state, with core levels and field gradients, in VASP (161 atoms): 3,256 s on 16 vCPUs (AMD EPYC)."]}